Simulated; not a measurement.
{"formula": "YFe4Si", "space_group": "Cmmm", "property": "Bader charges", "method": {"name": "r²SCAN, with Bader's analysis of the density", "program": "our DFT code", "known_error": "In our tests on over 100 crystals, our DFT code's and VASP's mean charges of an element differed by 0.01 e in the median, and by about 0.3 e at most, in perchlorates, where our DFT code's match a calculation with all the electrons."}, "notes": ["A Bader charge is not an oxidation state: in a salt it's usually smaller, and in an alloy it also counts how the atoms share the space.", "Our own script averages the atoms' charges, and gives any maximum of the density on a bond between two like atoms of a non-metal or metalloid to those atoms.", "Electrons between the atoms, as in an electride, count as an atom's unless the density has a maximum there.", "The remaining notes are on the crystal's structure and ground state.", "r²SCAN puts the magnetic metals Cr, Fe and Co too low in energy beside many of their compounds, so one that has been made can seem unstable, most of all where that element is among its competing phases.", "r²SCAN can give a metal moments that are too large, or that the real one lacks, and can choose the wrong order."], "values": {"mean_charges_e": {"Y": 1.67, "Fe": -0.23, "Si": -0.75}, "mean_basin_volumes_Å3": {"Y": 14.5, "Fe": 13.8, "Si": 17.6}}, "structure": {"cell": {"a": 5.047, "b": 8.717, "c": 3.978}, "sites": [["Y", "2a", 0, 0, 0], ["Fe", "4f", 0.25, 0.25, 0.5], ["Fe", "4i", 0, 0.3308, 0], ["Si", "2c", 0.5, 0, 0.5]], "relaxed_in": "r²SCAN", "starting_structure": "a guess, made by putting other elements into another crystal's structure, and relaxing or resizing it with learned potentials"}, "ground_state": {"method": "r²SCAN", "program": "our DFT code", "energy_above_hull_meV_per_atom": 57, "magnetic_order": "antiferromagnetic"}, "run_times": {"this_property": ["Our DFT code, r²SCAN single point with Bader charges (12 atoms, 528 k-points, spin-polarised): 35 s on 16 vCPUs (AMD EPYC)."]}}